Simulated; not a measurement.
{"formula": "Zn2SiO5", "space_group": "Imm2", "property": "large polarons", "method": {"name": "r²SCAN, by Fröhlich's model and Feynman's solution of it, from the band masses, the Born charges and the vibrations at Γ", "program": "dft", "known_error": "In our tests on six simple semiconductors and halides, the electrons' coupling lay within 20% of the value that follows from measurements in five (listed by Devreese, arXiv:cond-mat/0004497) and was half of it in CuCl (whose measured phonon we took from memory), and holes, edges of d or f bands and compounds of Pb, Bi or Po weren't tested."}, "notes": ["Masses are in electron masses, at the polar phonons' energy from each band edge, and α is the Fröhlich coupling. The model leaves out short-range forces, which can trap a carrier whatever its α.", "Here k is in the reciprocal vectors of the cell that is given.", "The remaining notes are on the crystal's structure and ground state.", "The gap in r²SCAN is typically 20 to 30% too narrow, by our tests."], "structure": {"cell": {"a": 7.686, "b": 11.125, "c": 5.078}, "sites": [["Zn", "8e", 0.2222, 0.1541, 0], ["Si", "4d", 0, 0.1376, 0.488], ["O", "2a", 0, 0, 0.3782], ["O", "2b", 0, 0.5, 0.629], ["O", "4c", 0.3471, 0, 0.9613], ["O", "4d", 0, 0.1431, 0.8072], ["O", "8e", 0.1733, 0.1996, 0.3665]], "relaxed_in": "r²SCAN", "starting_structure": "a calculated one from the Alexandria database"}, "values": {"electron_frohlich_coupling": 2.09, "electron_polaron_binding_meV": 132, "electron_polaron_mass_m_e": 0.8, "hole_frohlich_coupling": 8.41, "hole_polaron_binding_meV": null, "hole_polaron_mass_m_e": null, "mean_longitudinal_polar_phonon_meV": 61}, "ground_state": {"method": "r²SCAN", "program": "dft", "energy_above_hull_meV_per_atom": 115, "magnetic_order": "none"}, "notes_on_the_results": {"notes": ["ε∞ is 2.75 and ε₀ is 5.58, and 1/ε∞ − 1/ε₀, as a mean over directions, is 0.184. The longitudinal polar modes that screen most lie between 29 and 125 meV. One mean stands for them only roughly.", "Electrons, at Γ: the conductivity mass is 0.54, and α uses ⟨√m⟩² = 0.53. Summed over the polar modes, α is 2.09, and with a mean phonon of 61 meV the length √(ħ/2mω) is 10.9 Å. The polaron is bound by 132 meV, and its mass is 0.80.", "Holes, at a point near k = (0.42, 0, 0): the conductivity mass is 8.5, and α uses ⟨√m⟩² = 8.3. Summed over the polar modes, α is 8.41, and with a mean phonon of 61 meV the length √(ħ/2mω) is 2.7 Å. The polaron is bound by 634 meV, and its mass is 510. With the band's anisotropy, the coupling adds to the polaron's mass, to first order, as α = 10.62 would in a round band. By direction and band, the masses run from about 3.3 to 20 or more, so one mass stands for them only roughly. The polaron's binding and mass count as no value, since so strongly coupled a carrier may well trap itself and hop, which a large polaron's model doesn't describe. Many carriers would lie further from the edge than the band was followed, so the conductivity mass and the polaron's mass are rough.", "Each band within 0.12 eV of an edge is calculated out to 0.4 Å⁻¹ from it, and interpolated smoothly between the calculated directions. The conductivity mass is from the carriers' mean squared speed in those bands, by Boltzmann's weights. Their kT is set to two fifths of the phonons' energy, so that a parabolic band's current would be carried at that energy.", "For the coupling and the range of masses, a band is taken as a parabola in each direction, which understates α and the polaron's mass where it flattens further out. Where it doesn't reach the phonons' energy, the parabola is fitted where it comes nearest to that, and is rough. In the coupling, a split-off band counts by its Boltzmann factor at 300 K, or is left out if it's over 0.04 eV away and flat in some direction. A polaron's mass is the conductivity mass times the factor that Feynman's whole solution gives for the ellipsoid that best fits its band."]}, "run_times": {"this_property": ["r²SCAN DFPT Γ-point phonons, permittivity and Born charges with their ground state (16 atoms, 72 k-points, further k-points of its own for the field's response): 39 s on 16 vCPUs (AMD EPYC).", "r²SCAN single point with band energies, 2 runs (16 atoms, 45 k-points): 7 s (bands at 1 k-point) and 14 s (bands at 56 k-points) on 4 vCPUs (AMD EPYC).", "r²SCAN single point with band energies (16 atoms, 45 k-points, bands at 99 k-points): 14 s on 16 vCPUs (AMD EPYC).", "Together these used 16 vCPU-minutes."]}}